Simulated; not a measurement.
{"formula": "Cs4NaNp3O12", "space_group": "Immm", "property": "effective masses", "method": {"name": "r²SCAN without spin–orbit coupling or phonons, as the bare bands' conductivity masses, averaged over each edge's carriers at 300 K", "program": "The DFT code and BoltzTraP2 26.3.1"}, "notes": ["A carrier's mass is the harmonic mean over directions.", "The distance to the next band is the least at one k-point, among the states within 0.1 eV of the edge.", "A density-of-states mass is that of one band with both spins which would hold as many carriers.", "The moments are held in their order, which a real crystal may have lost at 300 K. Another order, even of nearly the same energy, can halve or double a heavy mass.", "Values are capped at 50 mₑ. A heavier mass is only rough, and the interpolation's noise can make it far too light.", "In reality an actinide's 5f bands are much changed by spin–orbit coupling and by correlation, which are left out, so the figures for any edge that is made of them are only a rough guide.", "Coordinates of k are in the reciprocal axes of the conventional cell.", "The remaining notes are on the crystal's structure and ground state.", "A partly filled 5f shell has several states in r²SCAN, and a calculation can end in one that is up to 0.1 eV per atom above the lowest, with another gap and another ranking of the magnetic orders. An order of the 5f electrons can distort a crystal far more here than it really does: in our tests it strained a cubic one by 3.5%.", "The ground state's moments on neptunium are the spins alone, without the orbital moments that spin–orbit coupling brings. The real moments on neptunium, and their order, may be quite different, or they may vanish.", "r²SCAN puts the filled 5f levels of neptunium too high and the empty ones too low, so the real gap may be much wider than r²SCAN's, as it was by 1.5 to 2 eV in our tests of three dioxides.", "The ground state's two gaps alone don't show whether spin–orbit coupling has inverted the bands.", "With spin–orbit coupling a gap in r²SCAN is usually too narrow, unless the bands are inverted, so it needn't be nearer the real one than the gap without.", "r²SCAN can choose the wrong magnetic order, or give one to a crystal that really has none."], "caution": "Some of these results are doubtful; see the notes after them.", "structure": {"cell": {"a": 8.819, "b": 8.861, "c": 8.952}, "sites": [["Cs", "8k", 0.25, 0.25, 0.25], ["Na", "2a", 0, 0, 0], ["Np", "2b", 0, 0.5, 0.5], ["Np", "2c", 0.5, 0.5, 0], ["Np", "2d", 0.5, 0, 0.5], ["O", "4e", 0.2881, 0, 0], ["O", "4f", 0.2577, 0.5, 0], ["O", "4g", 0, 0.2896, 0], ["O", "4h", 0, 0.2662, 0.5], ["O", "4i", 0, 0, 0.2919], ["O", "4j", 0.5, 0, 0.2755]], "relaxed_in": "r²SCAN", "starting_structure": "a calculated one from the Alexandria database"}, "values": {"electron_mass_mₑ": "over 50", "electron_masses_by_direction_mₑ": {"along c": "over 50", "along b": "over 50", "along a": "over 50"}, "electron_density_of_states_mass_mₑ": 17, "effective_density_of_conduction_states_at_300_K_per_cm3": 1.7e+21, "conduction_bottom_at": "zone-boundary point k = (0, 0, 1)", "distance_to_the_next_conduction_band_of_its_spin_eV": 0.53, "distance_to_the_conduction_bottom_of_the_other_spin_eV": 0.01, "hole_mass_mₑ": "over 50", "hole_masses_by_direction_mₑ": {"along c": "over 50", "along b": "over 50", "along a": "over 50"}, "hole_density_of_states_mass_mₑ": 14, "effective_density_of_valence_states_at_300_K_per_cm3": 1.3e+21, "valence_top_at": "Γ", "distance_to_the_next_valence_band_of_its_spin_eV": 0.66, "distance_to_the_valence_top_of_the_other_spin_eV": 0.06}, "ground_state": {"method": "r²SCAN", "program": "dft", "energy_above_hull_meV_per_atom": 11, "magnetic_order": "ferrimagnetic"}, "notes_on_the_results": {"notes": ["Electrons, whose edge lies at the zone-boundary point k = (0, 0, 1): 96 mₑ along c, 97 along b and 100 along a, with a harmonic mean of 98. Their density-of-states mass, that of one band with both spins which would hold as many carriers as all their valleys do, is 16.8 mₑ. At the edge's own wavevector, the next band of its spin lies 0.61 eV higher. Among the states within 0.1 eV of the edge, that vertical distance falls to about 0.53 eV. The other spin's edge lies about 0.01 eV higher.", "Holes, whose edge lies at Γ: 120 mₑ along c, 120 along b and 130 along a, with a harmonic mean of 120. Their density-of-states mass, that of one band with both spins which would hold as many carriers as all their valleys do, is 14.0 mₑ. At the edge's own wavevector, the next band of its spin lies 0.70 eV lower. Among the states within 0.1 eV of the edge, that vertical distance falls to about 0.66 eV. The other spin's edge lies about 0.06 eV lower.", "The gap of these bands, 0.42 eV, is well under HSE06's, 2.78, so their edges may be other states than the real ones, or have other shapes.", "The remaining notes are on the crystal's structure and ground state.", "The crystal's relaxation began in space group Im-3m with 20 atoms in the primitive cell, and didn't keep that symmetry.", "Its opposed Np moments are equal, as in an antiferromagnet, and it counts as ferrimagnetic only because no symmetry relates their sites."], "on_the_method": {"known_error": "We have no test on magnets or on bands as narrow as its electrons' and holes', whose masses depend strongly on the functional, and whose real carriers often hop as small polarons."}}, "run_times": {"this_property": ["r²SCAN single point with band energies, 4 runs (20 atoms, 108 k-points, spin-polarised): from 46 s (bands at 38 k-points) to 2.1 min (bands at 320 k-points) on 16 vCPUs (Intel Xeon), summing to 5.7 min.", "BoltzTraP2, band interpolation and Boltzmann transport (20 atoms, 4 bands, 38 irreducible k-points): 3 s on 4 vCPUs (Intel Xeon).", "Together these used 91 vCPU-minutes."]}}